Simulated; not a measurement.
{"formula": "Sc4OsCl4", "space_group": "C2/c", "property": "effective masses", "method": {"name": "r²SCAN without spin–orbit coupling or phonons, as the bare bands' conductivity masses, averaged over each edge's carriers at 300 K", "program": "The DFT code and BoltzTraP2 26.3.1"}, "notes": ["A carrier's mass is the harmonic mean over directions.", "The distance to the next band is the least at one k-point, among the states within 0.1 eV of the edge.", "Spin–orbit coupling on its heavy atoms can change the masses markedly.", "Coordinates of k are in the reciprocal axes of the conventional cell.", "The remaining notes are on the crystal's structure and ground state.", "With spin–orbit coupling a gap in r²SCAN is usually too narrow, so it needn't be nearer the real one than the gap without."], "caution": "Some of these results are doubtful; see the notes after them.", "structure": {"cell": {"a": 11.408, "b": 11.266, "c": 6.147, "beta": 90.77}, "sites": [["Sc", "8f", 0.0774, 0.1822, 0.484], ["Sc", "8f", 0.1803, 0.0772, 0.0135], ["Os", "4e", 0, 0.9903, 0.25], ["Cl", "8f", 0.1205, 0.3025, 0.1011], ["Cl", "8f", 0.1944, 0.3867, 0.6022]], "relaxed_in": "r²SCAN", "starting_structure": "a calculated one from the Materials Project"}, "values": {"electron_mass_mₑ": 4.6, "electron_masses_by_direction_mₑ": {"at 23° from the normal to the ab plane": 3.4, "along b": 5.0, "at 5° from [10−1]": 6.4}, "electron_density_of_states_mass_mₑ": 5.5, "effective_density_of_conduction_states_at_300_K_per_cm3": 3.3e+20, "conduction_bottom_at": "Γ", "distance_to_the_next_conduction_band_eV": 0.01, "hole_mass_mₑ": 3.6, "hole_masses_by_direction_mₑ": {"along c": 1.3, "along b": 31, "along a": 32}, "hole_density_of_states_mass_mₑ": 8.0, "effective_density_of_valence_states_at_300_K_per_cm3": 5.7e+20, "valence_top_at": "zone-boundary point k = (1, 0, 0)", "distance_to_the_next_valence_band_eV": 0.02}, "ground_state": {"method": "r²SCAN", "program": "dft", "energy_above_hull_meV_per_atom": 0, "magnetic_order": "none"}, "notes_on_the_results": {"notes": ["The remaining notes are on the crystal's structure and ground state.", "At its size, the gap in r²SCAN is typically 20 to 40% too narrow, by our tests, and can be under half the real one."], "on_the_method": {"known_error": "We have no test on bands as narrow as its electrons' and holes', whose masses depend strongly on the functional, and whose real carriers often hop as small polarons."}}, "run_times": {"this_property": ["r²SCAN single point with band energies, 5 runs (18 atoms, 54 k-points): from 11 s (bands at 44 k-points) to 51 s (bands at 320 k-points) on 16 vCPUs (AMD EPYC), summing to 2.5 min.", "BoltzTraP2, band interpolation and Boltzmann transport (18 atoms, 11 bands, 553 irreducible k-points): 7 s on 4 vCPUs (AMD EPYC).", "Together these used 40 vCPU-minutes."]}}